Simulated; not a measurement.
{"formula": "CdSnP2", "space_group": "I-42d", "property": "relaxed structure and ground state", "method": {"name": "r²SCAN+D3", "program": "dft", "in_general": "The crystal is relaxed with density functional theory in a plane-wave PAW code, using r²SCAN+D3, with spin. That is r²SCAN, a meta-GGA functional, with the D3(BJ) correction for dispersion forces. DFT starts from a learned potential's guess (PET-MAD or PET-OMat) where that lies near the starting structure, and from the starting structure too where the guess goes far. A few collinear magnetic orders are tried wherever a moment survives, and the relaxation keeps the starting symmetry unless such an order lowers it. All this is at 0 K, for perfectly ordered crystals, without zero-point energy, spin–orbit coupling or a Hubbard U. D3 adds an attraction between pairs of atoms, whose strength goes by their elements and their numbers of neighbours. It is used with Becke–Johnson damping and without its three-body term. D4 has one, but its pair terms differ too, since they depend on charges and have other fitted numbers. In the binding between layers, chains or molecules, that difference outweighed the triples in about half of 38 crystals that we compared. For some elements the pairs' strength can change abruptly with the number of neighbours, which put steps of up to 75 meV per atom in the energies of their measured crystals as we scaled the cells. Such steps turned up with Cr, Mn, Fe, Co, Ni, Ge, Mo, Tc, Ru, Pd, In, Sn, W, Re, Tl and Pb, though seldom with some of them."}, "notes": ["The dispersion term of r²SCAN+D3 can change abruptly with an atom's number of neighbours. As we scaled measured crystals' cells, this put steps of up to 6 meV per atom in the energies of some with Sn. We didn't check this crystal or its elements' references for such a step. One could make its cell and energy wrong."], "structure": {"cell": {"a": 5.904, "c": 11.537}, "sites": [["Cd", "4a", 0, 0, 0], ["Sn", "4b", 0, 0, 0.5], ["P", "8d", 0.2572, 0.25, 0.125]], "relaxed_in": "r²SCAN+D3", "starting_structure": "a calculated one from the Materials Project", "before_relaxation": {"space_group": "I-42d", "cell": {"a": 5.931, "c": 11.618}, "sites": [["Cd", "4a", 0, 0, 0], ["Sn", "4b", 0, 0, 0.5], ["P", "8d", 0.2582, 0.25, 0.125]]}}, "values": {"volume_Å3_per_atom": 25.13, "density_g_per_cm3": 4.84, "formation_energy_eV_per_atom": -0.168, "band_gap_eV": 0.86, "least_direct_gap_eV": 0.86, "magnetic_order": "none"}, "notes_on_the_results": {"notes": ["Relaxed CdSnP₂: space group I-42d, 8 atoms in the primitive cell, 25.13 Å³ per atom, 4.84 g/cm³", "Neighbours: Cd has 4 P at 2.56 Å [CdP₄ tetrahedron]. Sn has 4 P at 2.51 Å [SnP₄ tetrahedron]. P has 2 Sn at 2.51 Å and 2 Cd at 2.56 Å.", "Formation energy: −0.168 eV per atom, from hcp Cd (space group P6_3/mmc), grey Sn (space group Fd-3m) and black P (space group Cmce; measured enthalpies start from red P or else from white P, which lies higher).", "Magnetism: no moments survive from a start with parallel spins.", "Band gap (r²SCAN+D3): 0.86 eV, direct, at Γ."]}, "run_times": {"this_calculation": ["r²SCAN+D3 single point, 3 runs (8 atoms): from 7 s (200 k-points) to 19 s (75 k-points, spin-polarised) on 4 vCPUs (AMD EPYC), summing to 37 s.", "r²SCAN+D3 relaxation (8 atoms, 5×5×5 k-mesh, 4 steps): 21 s on 4 vCPUs (AMD EPYC).", "r²SCAN+D3 single point with band energies, 2 runs (8 atoms, 147 k-points): 8 s (bands at 3 k-points) and 19 s (bands at 70 k-points) on 4 vCPUs (AMD EPYC).", "s-dftd3, D3 dispersion energies at several volumes (8 atoms): 1 s on 4 vCPUs (AMD EPYC).", "Together these used 5.7 vCPU-minutes."]}}